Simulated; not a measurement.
{"formula": "Na2CdThS4", "space_group": "P2/m", "property": "refractive index and optical absorption", "method": {"name": "r²SCAN by independent particles, moved to HSE06's gap, without excitons, local fields, phonons or spin–orbit coupling", "program": "dft", "known_error": "In our tests on 54 crystals with direct gaps over 1.2 eV, it missed the refractive index measured below the gap by 3% on average, while Abbe numbers were about a quarter too high, and absorption near the edge was often only half the measured."}, "notes": ["The onsets share the error of HSE06's gap. In our tests on 150 semiconductors to which it gave 1 to 4 eV, HSE06 missed the measured gap by 0.3 eV on average, and was up to about 1 eV too narrow in ionic ones.", "Coordinates of k are in the reciprocal axes of the conventional cell.", "The remaining notes are on the crystal's structure and ground state.", "The gap in r²SCAN is typically 20 to 30% too narrow, by our tests."], "values": {"refractive_index_at_long_wavelengths": 2.3, "electronic_permittivity": 5.28, "refractive_index_at_589_nm": 2.42, "refractive_index_at_589_nm_by_polarisation": {"nearly perpendicular to the ab plane": 2.32, "at 4° from a": 2.45, "along b": 2.48}, "birefringence_at_long_wavelengths": 0.127, "birefringence_at_589_nm": 0.156, "abbe_number": 14, "onset_of_direct_absorption_at_1_per_μm_eV": 3.52, "onset_above_band_gap_eV": 0.6, "onset_of_direct_absorption_at_10_per_μm_eV": 3.95, "direct_absorption_at_589_nm_per_μm": 0, "efficiency_of_an_ideal_solar_cell_0.5_μm_thick_by_direct_absorption_percent": 1.2}, "structure": {"cell": {"a": 6.818, "b": 4.068, "c": 7.103, "beta": 109.7}, "sites": [["Na", "1a", 0, 0, 0], ["Na", "1e", 0.5, 0.5, 0], ["Cd", "1f", 0, 0.5, 0.5], ["Th", "1g", 0.5, 0, 0.5], ["S", "2m", 0.2372, 0, 0.7246], ["S", "2n", 0.2606, 0.5, 0.2603]], "relaxed_in": "r²SCAN", "starting_structure": "a calculated one from the Alexandria database"}, "ground_state": {"method": "r²SCAN", "program": "dft", "energy_above_hull_meV_per_atom": 41, "magnetic_order": "none"}, "notes_on_the_results": {"notes": ["Every transition is moved up by 0.41 eV, which makes the least direct gap 3.04 eV, as in HSE06. The band gap in HSE06 is 2.92 eV, and without phonons nothing is absorbed between the two.", "The transition across r²SCAN's least direct gap, at the zone-boundary point k = (0.5, 0, −0.5), is forbidden or nearly so: its Kane energy 2|p|²/m is under 0.01 eV. The first transition at that point whose mean Kane energy is 1 eV or more lies 1.09 eV higher.", "Direct absorption that is under 1 per μm, but can still matter in a thick piece, begins at the least direct gap of 3.04 eV.", "Some polarisation reaches 1 per μm at 3.46 eV, and at 3.65 eV all of them do, a spread of 0.19 eV. The first polarisation lies at 3° from a and the last along b, 90° apart.", "Up to 10 eV, the mean ε₂, smoothed by 0.1 eV, has peaks of 7.7 at 5.2 eV, 6.5 at 6.7 eV and 7.1 at 7.4 eV.", "Sunlight (AM1.5G) offers 2.3 mA/cm² above the band gap of 2.92 eV, of which a film 500 nm thick on a mirror, with no reflection at its front, absorbs 0.5 by direct transitions. With only the radiative loss of a perfect absorber with that gap, a film's efficiency would be 1.2%."]}, "run_times": {"this_property": ["HSE06 single point with band energies (8 atoms, 54 k-points, bands at 7 k-points): 13 s on 16 vCPUs (Intel Xeon).", "r²SCAN single point with independent-particle optics (8 atoms, 96 k-points, 24-point k-mesh for the optics, 84 bands, k·p interpolation between the k-points): 79 s on 4 vCPUs (Intel Xeon).", "r²SCAN single point with independent-particle optics (8 atoms, 96 k-points, 1 k-point for the optics, 29 empty bands): 19 s on 4 vCPUs (Intel Xeon).", "Together these used 10 vCPU-minutes."]}}